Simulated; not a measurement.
{"formula": "Tb3Mn2C6", "space_group": "P6_3/m", "property": "Raman spectrum", "method": {"name": "harmonic modes at Γ, from force constants by displacements in r²SCAN", "program": "Our DFT code, with our own scripts for the modes and their symmetries", "known_error": "In our tests on 8 metals, half of 23 measured Raman lines were met within 2.1%, but three were 13 to 15% off."}, "notes": ["Only a few kinds of bond are examined in naming a mode's motion, so it may also stretch others.", "The lines' areas aren't calculated.", "Scattering by magnons is left out.", "The k-points can move a metal's low modes far: in our tests a denser mesh raised one by half in one metal, and made a large imaginary one real in another.", "Our tests of these vibrations against measurement had no crystal with a partly filled 4f shell in the core.", "The remaining notes are on the crystal's structure and ground state.", "Tb is calculated as trivalent, with its 4f electrons held in the core, so their moment and levels are left out. Its PAW file is pslibrary's, regenerated with an added f projector that was set by agreement with VASP.", "r²SCAN can give a metal moments that are too large, or that the real one lacks, and can choose the wrong order."], "caution": "Some of these results are doubtful; see the notes after them.", "structure": {"cell": {"a": 8.113, "c": 5}, "sites": [["Tb", "6h", 0.3802, 0.0643, 0.25], ["Mn", "2b", 0, 0, 0], ["Mn", "2c", "1/3", "2/3", 0.25], ["C", "6h", 0.035, 0.8063, 0.25], ["C", "6h", 0.1367, 0.7147, 0.25]], "relaxed_in": "r²SCAN", "starting_structure": "a calculated one from the Materials Project"}, "values": {"lines_allowed_by_symmetry": 16, "strongest_line_cm-1": null, "strongest_line_percent_of_area": null, "strongest_line_efficiency_1e-9_per_cm_per_sr": null, "total_efficiency_1e-9_per_cm_per_sr": null, "lines": [{"frequency_cm-1": 97, "symmetry": "Ag", "kinetic_energy_and_motion": "Tb 97%"}, {"frequency_cm-1": 99, "symmetry": "E1g", "kinetic_energy_and_motion": "Tb 94%"}, {"frequency_cm-1": 107, "symmetry": "E2g", "kinetic_energy_and_motion": "Tb 95%"}, {"frequency_cm-1": 131, "symmetry": "E2g", "kinetic_energy_and_motion": "Tb 96%"}, {"frequency_cm-1": 135, "symmetry": "Ag", "kinetic_energy_and_motion": "Tb 100%"}, {"frequency_cm-1": 214, "symmetry": "E2g", "kinetic_energy_and_motion": "Mn 57%, C 37%"}, {"frequency_cm-1": 290, "symmetry": "E1g", "kinetic_energy_and_motion": "C 96%; shifts C₂ groups"}, {"frequency_cm-1": 381, "symmetry": "Ag", "kinetic_energy_and_motion": "C 98%; shifts C₂ groups"}, {"frequency_cm-1": 425, "symmetry": "E2g", "kinetic_energy_and_motion": "C 89%; shifts C₂ groups"}, {"frequency_cm-1": 440, "symmetry": "Ag", "kinetic_energy_and_motion": "C 99%; turns C₂ groups"}, {"frequency_cm-1": 482, "symmetry": "E2g", "kinetic_energy_and_motion": "C 90%; turns C₂ groups"}, {"frequency_cm-1": 527, "symmetry": "E1g", "kinetic_energy_and_motion": "C 98%; turns C₂ groups"}, {"frequency_cm-1": 539, "symmetry": "Ag", "kinetic_energy_and_motion": "C 100%; shifts C₂ groups"}, {"frequency_cm-1": 633, "symmetry": "E2g", "kinetic_energy_and_motion": "C 79%, Mn 21%; shifts C₂ groups"}, {"frequency_cm-1": 1318, "symmetry": "E2g", "kinetic_energy_and_motion": "C 100%; stretches C–C"}, {"frequency_cm-1": 1359, "symmetry": "Ag", "kinetic_energy_and_motion": "C 100%; stretches C–C"}], "optical_modes_by_where_symmetry_allows_them": {"Raman": "6Ag + 3E1g + 7E2g", "infrared": "4Au + 7E1u", "neither Raman nor infrared": "4Bg + 7Bu + 4E2u"}}, "ground_state": {"method": "r²SCAN", "program": "our DFT code", "energy_above_hull_meV_per_atom": 13, "magnetic_order_without_4f_moments": "ferromagnetic"}, "notes_on_the_results": {"notes": ["In r²SCAN the crystal has no gap, so any laser would be in resonance.", "A separate calculation of its harmonic spectrum, by frozen waves, found no imaginary mode at its own wavevectors."]}, "run_times": {"this_property": ["Our DFT code, r²SCAN finite-difference Γ-point phonons with their ground state (22 atoms, 360 k-points, spin-polarised): 30 min on 16 vCPUs (Intel Xeon)."]}}